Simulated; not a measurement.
{"formula": "CaCdCoF6", "space_group": "P-31c", "property": "orbital make-up of the electronic states", "method": {"name": "r²SCAN+U (U = 2.3 eV on Co), with Löwdin's projections of the states", "program": "our DFT code", "known_error": "In our tests on eleven compounds of Cr to Ni, VASP's U, which acts on other orbitals than our DFT code's, gave the d states 1 to 9 points more of the valence edge, in one made the lowest empty state another band's, and moved the d states' centre up by up to 0.4 eV and the anion's p down by up to 0.6 in the five where those were compared, while another choice of orbitals often changes a share by 10 to 60% of itself."}, "notes": ["Our DFT code projects the states on free atoms' orbitals, made orthogonal by Löwdin's method, and our own script averages over energy, so counts and shares are approximate.", "A shell's centre is the mean energy of the middle 80% of its filled states, over all its element's atoms, and its marks are the means around their 10% and 90% points. Its count includes its share of the bonds, so a formally empty shell has one too.", "What a shell has below the lowest energy that is counted, as in the 2s bands of N, O and F, is left out, so its count can be short.", "In our tests against measurement (in arXiv:1505.05245 and arXiv:2007.11150), r²SCAN put the d states of Zn and Cd 1.6 to 3.2 eV too high.", "Energies are from the valence-band top, and states are counted down to −12 eV, or −17 for Cd 4d. A shell may have gaps between its marks, so its centre is a mean and needn't be a level. Weight in a distant band can pull a mark far out, and the centre too.", "The U lowers the filled states of the shell that it acts on and raises the empty ones, so these figures depend on its size.", "The shares of the highest filled and the lowest empty state are means over any states that are degenerate with them. Those within 0.3 eV can differ, since a flatter band nearby can outweigh that state.", "The empty d shell of Ca is projected on for the shares, and not for the counts.", "The d shell of Ca is wide enough to take in part of the neighbours' states, so its weight in the filled states can be too high.", "The remaining notes are on the crystal's structure and ground state.", "In our tests on five chlorides and bromides, the gap in r²SCAN with a U was up to 1.5 eV too narrow. We have tested no fluoride, whose gap may be several eV too narrow.", "r²SCAN+U can choose the wrong magnetic order, or give one to a crystal that really has none."], "caution": "Some of these results are doubtful; see the notes after them.", "structure": {"cell": {"a": 5.599, "c": 9.16}, "sites": [["Ca", "2c", "1/3", "2/3", 0.25], ["Cd", "2b", 0, 0, 0], ["Co", "2d", "2/3", "1/3", 0.25], ["F", "12i", 0.0274, 0.3528, 0.6312]], "relaxed_in": "r²SCAN+U (U = 2.3 eV on Co)", "starting_structure": "a calculated one from the Alexandria database"}, "values": {"filled_shells": {"Cd 4d": {"electrons_per_atom": 10.0, "centre_eV": -6.39, "lower_mark_eV": -7.0, "upper_mark_eV": -3.9}, "Co 3d": {"electrons_per_atom": 7.1, "centre_eV": -2.04, "lower_mark_eV": -5.0, "upper_mark_eV": 0.0}, "F 2p": {"electrons_per_atom": 5.8, "centre_eV": -3.49, "lower_mark_eV": -5.3, "upper_mark_eV": -2.2}}, "shares_within_0.3_eV_of_the_valence_band_top_percent": {"Co 3d": 87, "F 2p": 12, "the rest": 1}, "shares_within_0.3_eV_of_the_conduction_band_bottom_percent": {"F 2p": 5, "Co 3d": 1, "the rest": 94}, "shares_of_the_highest_filled_state_percent": {"Co 3d": 85, "F 2p": 14}, "shares_of_the_lowest_empty_state_percent": {"F 2p": 3, "the rest": 96}}, "ground_state": {"method": "r²SCAN+U", "program": "our DFT code", "energy_above_hull_meV_per_atom": 71, "magnetic_order": "antiferromagnetic", "kind_of_order_is_decided_in_this_method": false}, "notes_on_the_results": {"notes": ["The rest of the states lies in shells that aren't named, such as most elements' outer s, or in no orbital, as between the atoms. At the conduction-band bottom it is so large that the named shells are a poor description. Most metals' empty p shells aren't projected on, so their neighbours' counts and shares take in part of that weight.", "The remaining notes are on the crystal's structure and ground state.", "The magnetic order is undecided, since the lowest states are too close to rank with confidence.", "The gap depends on the order: in r²SCAN+U and on the same k-points, another state, with a net moment of 3.0 μB per formula unit, has a gap that is 0.08 eV narrower.", "The electrons with a U may settle in several states, and this is the lowest that a search found in this cell."]}, "run_times": {"this_property": ["Our DFT code, r²SCAN+U single point with density of states, 2 runs (18 atoms, 75 k-points, 864-point k-mesh for the density of states, spin-polarised): 90 to 92 s each on 16 vCPUs (Intel Xeon).", "Of these, the runs added for the analysis of the shells (methods run: r²SCAN+U) used 24 vCPU-minutes.", "Of these, the runs added for the analysis of the band edges (methods run: r²SCAN+U) used 25 vCPU-minutes.", "A calculation may also rest on runs that weren't added for it."]}}